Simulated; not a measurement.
{"formula": "BaSr2Ga2Sn2", "space_group": "Immm", "property": "electric field gradients and quadrupole couplings", "method": {"name": "r²SCAN", "program": "dft", "known_error": "In our tests on 74 crystals, 83 quadrupole couplings of various elements lay typically 10% from the measured ones, and within 25% four times in five, though small ones can be far off."}, "notes": ["The gradients are for atoms at rest. Vzz is the tensor's principal value of largest size. A coupling is the size of eQVzz/h, for the isotope's tabulated quadrupole moment Q (Stone, IAEA, INDC(NDS)-0833, 2021).", "Spin–orbit coupling is left out, which can move the gradients at and beside Sn. In our tests it moved some heavy elements' by next to nothing, and Bi's in Bi₂Se₃ by over half."], "caution": "Some of these results are doubtful; see the notes after them.", "values": {"sites": {"Ba": {"Vzz_1e21_V_per_m2": 3.72, "asymmetry": 0.88, "isotope": "137Ba", "quadrupole_coupling_size_MHz": 21.2, "highest_NQR_line_MHz": 11.9}, "Sr": {"Vzz_1e21_V_per_m2": -0.87, "asymmetry": 0.46, "isotope": "87Sr", "quadrupole_coupling_size_MHz": 6.39, "highest_NQR_line_MHz": 1.05}, "Ga": {"Vzz_1e21_V_per_m2": -2.56, "asymmetry": 0.21, "Vzz_axis": "along c (towards a neighbouring Ga)", "isotope": "69Ga", "quadrupole_coupling_size_MHz": 10.6, "highest_NQR_line_MHz": 5.34}, "Sn": {"Vzz_1e21_V_per_m2": 9.38, "asymmetry": 0.99}}}, "structure": {"cell": {"a": 4.502, "b": 5.08, "c": 19.744}, "sites": [["Ba", "2a", 0, 0, 0], ["Sr", "4j", 0.5, 0, 0.1811], ["Ga", "4i", 0, 0, 0.4377], ["Sn", "4j", 0.5, 0, 0.3587]], "relaxed_in": "r²SCAN", "starting_structure": "a calculated one from the Open Quantum Materials Database"}, "ground_state": {"method": "r²SCAN", "program": "dft", "energy_above_hull_meV_per_atom": 0, "magnetic_order": "none"}, "notes_on_the_results": {"notes": ["By Löwdin's projections, Ga's p orbital along the axis of Vzz holds 0.76 electrons, and the two across it 0.76 each on average. These counts move charge from anions to cations, so they compare only between sites with like neighbours, and to about 0.03 electron. In our tests an imbalance of under 0.2 electron followed the gradient poorly.", "At Ba, Sr and Sn, a coarser mesh of k-points may change the gradient by up to a quarter, or by 0.04 × 10²¹ V/m² where it is small.", "Where the asymmetry is near 1, Vzz's sign and axis say little."]}, "run_times": {"this_property": ["r²SCAN single point with electric field gradients, 2 runs (7 atoms): 14 s (1,125 k-points) and 18 s (1,728 k-points) on 16 vCPUs (AMD EPYC).", "r²SCAN single point (7 atoms, 480 k-points): 35 s on 4 vCPUs (AMD EPYC).", "Together these used 11 vCPU-minutes."]}}